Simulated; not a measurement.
{"formula": "LiCa7Ge3H3", "space_group": "Pnma", "property": "point defect", "of": {"defect": "La on Ca's site", "site": ["Ca", "8d", 0.0892, 0.1101, 0.945]}, "method": {"name": "DD-RSH-CAM supercell at one k-point, with the atoms held where r²SCAN left them after a search in PBEsol, and corrected for its size", "program": "VASP 6.6.1, with our DFT code for the band gap and the permittivities, and pydefect 0.10.1 for the correction", "known_error": "Seventeen donors' levels were 0.19 eV from measured ones on average, but the six deeper than 0.1 eV were 0.4 off and the worst 1.7."}, "notes": ["Only the nearest neighbours are listed, so longer bonds may be left out."], "caution": "Some of these results are doubtful; see the notes after them.", "values": {"host_band_gap_eV": 1.24, "stable_charges": null, "transition_levels": [{"charges": "+1/0", "above_valence_band_eV": null, "below_conduction_band_eV": null}]}, "structure": {"cell": {"a": 9.822, "b": 13.714, "c": 8.727}, "sites": [["Li", "4c", 0.135, 0.25, 0.2443], ["Ca", "4c", 0.3838, 0.25, 0.8047], ["Ca", "8d", 0.0892, 0.1101, 0.945], ["Ca", "8d", 0.1135, 0.6105, 0.6698], ["Ca", "8d", 0.1847, 0.119, 0.5457], ["Ge", "4c", 0.3929, 0.25, 0.4235], ["Ge", "8d", 0.1317, 0.5251, 0.2875], ["H", "4c", 0.0234, 0.25, 0.4597], ["H", "4c", 0.1334, 0.25, 0.748], ["H", "4c", 0.2479, 0.25, 0.0408]], "relaxed_in": "r²SCAN", "starting_structure": "a calculated one from the Materials Project"}, "ground_state": {"method": "r²SCAN", "program": "our DFT code", "energy_above_hull_meV_per_atom": 0, "magnetic_order": "none"}, "notes_on_the_results": {"notes": ["Charges from +1 to −1 were calculated, in a supercell of 112 atoms whose images lie 13.1 Å apart. There, at one mean-value k-point, away from Γ, VASP relaxed twelve defect structures with PBEsol, and then, with r²SCAN, the best at each charge that the defect held. A relaxation stops, often at its first step in the second functional, once it is predicted to gain under 4 meV more in the first or 8 meV in the second, and that gain is counted. One that runs out of steps may have up to 50 meV left. The size correction (after Kumagai and Oba) uses a static permittivity of 21 to 31 by axis. Of three sites it is on the one that is lowest at a charge of +1, by 0.06 and 0.17 eV in PBEsol. Its other charges were started only there, and on another site its levels may differ. Of the four sites that Ca has, only three were calculated.", "VASP then ran DD-RSH-CAM on two of the defect's structures and on the perfect cell, with the atoms held. Those are the states that were stable in r²SCAN or might become so, with any other spin that lay lowest in PBEsol but that neither of the two could hold, and the hybrid hasn't tested any other charge. The valence-band top is the perfect cell's highest level, moved by r²SCAN's step from its k-point to the true top, and the gap of 1.2 eV is DD-RSH-CAM's by our DFT code. DD-RSH-CAM's share of exact exchange falls from 100% at short range to 9% at long range, which is the inverse of the crystal's electronic permittivity, and is half way between at 0.4 Å.", "The study in r²SCAN has these doubts. At a charge of 0 the electron settles on La, whose empty 4f levels r²SCAN puts too low, so that charge's energy and levels aren't settled. The hybrid ran only on its structures, so a level beside a charge of 0 isn't settled here either.", "As the Fermi level rises through the gap, the defect's charge seems to go from +1 to 0. (+1/0) isn't settled, and came out 1.01 eV above the valence-band top and 0.23 eV below the conduction-band bottom. No negative state was found to be stable in the gap.", "Counting from the valence-band top, the study from r²SCAN's energies, in HSE06's gap of 1.2 eV, has (+1/0) at 0.95 eV. That puts (+1/0) 0.29 eV below HSE06's conduction-band bottom. Not all of that study's levels are settled.", "At a charge of +1, it has 2 H at 2.67 to 2.73 Å and 4 Ge at 2.99 to 3.32 Å, where Ca had 2 H at 2.61 Å and 4 Ge at 2.95 to 3.54 Å. At a charge of 0, with one unpaired electron and 40% of the atoms' spin on one La, it has 2 H at 2.69 to 2.75 Å and 4 Ge at 3.01 to 3.38 Å, where Ca had 2 H at 2.61 Å and 4 Ge at 2.95 to 3.54 Å.", "Where La has a partly filled d or f shell, its levels are less sure, since its structures and spins come from semilocal functionals, and a hybrid too can misplace such a shell. At a charge of −1 the extra electrons spread widely from each of the search's usual starting structures that settled in PBEsol, whose conduction band lies too low. So four distorted starting structures were relaxed again at a k-point where that band lies 0.13 eV higher. None gave a settled structure with those electrons localised in the gap. A DX centre isn't ruled out.", "The remaining notes are on the crystal's structure and ground state.", "At its size, the gap in r²SCAN is typically 20 to 40% too narrow, by our tests, and can be under half the real one."]}, "run_times": {"this_property": ["Our DFT code, r²SCAN DFPT permittivity and Born charges with their ground state (56 atoms, 24 k-points, further k-points of its own for the field's response): 12 min on 16 vCPUs (Intel Xeon).", "Our DFT code, RPA@r²SCAN dielectric matrix at one q-point with its ground state (56 atoms, 1 k-point, 4,904 empty bands, 100 eV screening cutoff): 24 min on 16 vCPUs (Intel Xeon).", "Our DFT code, DD-RSH-CAM single point (56 atoms, 4 k-points): 5.9 min on 32 vCPUs (Intel Xeon).", "Our DFT code, DD-RSH-CAM's screened stand-in single point with band energies (56 atoms, 4 k-points, bands at 1 k-point): 7.2 min on 32 vCPUs (Intel Xeon).", "Our DFT code, r²SCAN single point (56 atoms, 8 k-points): 48 s on 4 vCPUs (Intel Xeon).", "Our DFT code, HSE06 single point with band energies (56 atoms, 4 k-points, bands at 1 k-point): 3.8 min on 32 vCPUs (Intel Xeon).", "Our DFT code, r²SCAN single point with band energies (56 atoms, 24 k-points, bands at 4 k-points): 18 s on 16 vCPUs (AMD EPYC).", "Our DFT code, r²SCAN DFPT Γ-point phonons, permittivity and Born charges with their ground state (56 atoms, 24 k-points, further k-points of its own for the field's response): 9.5 min on 16 vCPUs (AMD EPYC).", "pydefect, finite-size charge corrections, 12 runs: 2 to 3 s each on 4 vCPUs (AMD EPYC), summing to 25 s.", "Its runs, timed or not, include those on the perfect crystal, and the semilocal search for the defect's structures."]}}